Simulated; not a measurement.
{"formula": "GaAl2Sb3", "space_group": "Cc", "property": "relaxed structure and formation energy", "method": {"name": "r²SCAN+rVV10", "program": "dft", "known_error": "On compounds with a large volume per atom in our tests, it missed measured formation enthalpies by 0.06 eV per atom and volumes by 1.7% on average."}, "notes": ["A learned potential took the relaxation's first steps, and DFT finished it. No distortion of lower symmetry was looked for, except any that an order of spins or orbitals brings, so the crystal may be unstable against one.", "The values with spin–orbit coupling rest on a further run, with no atom moved. All the others leave it out.", "The hull is built from a list of measured and predicted phases of these elements, in the same method. Most of those were relaxed by a learned potential and then loosely by DFT, which in a few left the potential's cell as it was.", "A label such as Al1 counts that element's sites, in the structure's order.", "The formation energy is relative to α-Ga, fcc Al and rhombohedral Sb.", "Our list of phases has no other structure of this formula, so none was compared.", "The gap in r²SCAN+rVV10 is typically 20 to 30% too narrow, by our tests.", "With spin–orbit coupling a gap in r²SCAN+rVV10 is usually too narrow, so it needn't be nearer the real one than the gap without."], "values": {"formation_energy_eV_per_atom": -0.224, "energy_above_hull_meV_per_atom": 3, "cohesive_energy_eV_per_atom": 3.38, "band_gap_eV": 1.27, "gap_is_direct": true, "least_direct_gap_eV": 1.27, "density_g_per_cm3": 4.68, "volume_Å3_per_atom": 28.94, "magnetic_order": "none", "formation_energy_with_spin_orbit_eV_per_atom": -0.223, "band_gap_with_spin_orbit_eV": 1.05, "least_direct_gap_with_spin_orbit_eV": 1.05, "dimensions_of_bonding": 3, "is_polar": true, "nearest_neighbours_Å": {"Ga–Sb": 2.65, "Al–Sb": 2.66}, "neighbours": {"Ga": "4 Sb at 2.65 Å [tetrahedron]", "Al1": "4 Sb (2 at 2.66 and 2 at 2.67 Å) [tetrahedron]", "Al2": "4 Sb (3 at 2.66 and 1 at 2.67 Å) [tetrahedron]", "Sb1": "2 Ga at 2.65 Å and 2 Al at 2.67 Å", "Sb2": "1 Ga at 2.65 Å and 3 Al at 2.66 Å", "Sb3": "1 Ga at 2.65 Å and 3 Al (2 at 2.66 and 1 at 2.67 Å)"}, "lowest_mixture_of_other_formulas": [{"formula": "AlSb", "space_group": "F-43m", "share_of_atoms": 0.667, "formation_energy_eV_per_atom": -0.238, "structure_is_from": "the Materials Project"}, {"formula": "GaSb", "space_group": "F-43m", "share_of_atoms": 0.333, "formation_energy_eV_per_atom": -0.206, "structure_is_from": "the Materials Project"}], "energy_above_that_mixture_meV_per_atom": 3}, "structure": {"cell": {"a": 7.52, "b": 13.026, "c": 7.517, "beta": 109.38}, "sites": [["Ga", "4a", 0, 0.0828, 0], ["Al", "4a", -0.0001, 0.2495, 0.5], ["Al", "4a", 0.0006, 0.4165, 1.0002], ["Sb", "4a", 0.1246, 0.0825, 0.3737], ["Sb", "4a", 0.1246, 0.2489, 0.8753], ["Sb", "4a", 0.1266, 0.4165, 0.3757]], "relaxed_in": "r²SCAN+rVV10", "before_relaxation": {"source": "a calculated one from the Alexandria database", "space_group": "Cc", "cell": {"a": 7.626, "b": 13.207, "c": 7.627, "beta": 109.48}, "sites": [["Ga", "4a", 0, 0.0832, 0], ["Al", "4a", 0.0001, 0.2497, 0.5], ["Al", "4a", 0.0006, 0.4167, 0.9997], ["Sb", "4a", 0.125, 0.0829, 0.3746], ["Sb", "4a", 0.125, 0.2496, 0.875], ["Sb", "4a", 0.1255, 0.4165, 0.3749]]}}, "notes_on_the_results": {"notes": ["The relaxed crystal is itself among the listed phases, one from Alexandria.", "No moments survive from a start with parallel spins.", "The band gap is direct, at Γ. The conduction bands are as low at the zone-boundary point k = (0, 1, 0), to within 0.01 eV. Here k is in the reciprocal axes of the conventional cell."]}, "run_times": {"relaxation_and_ground_state": ["r²SCAN+rVV10 single point, 2 runs (12 atoms, 3×3×3 k-mesh): 15 s and 54 s (spin-polarised) on 4 vCPUs (AMD EPYC).", "r²SCAN+rVV10 single point (12 atoms, 5×5×5 k-mesh): 11 s on 16 vCPUs (AMD EPYC).", "r²SCAN+rVV10 relaxation (12 atoms, 3×3×3 k-mesh, 4 steps): 32 s on 16 vCPUs (Intel Xeon).", "r²SCAN+rVV10 single point with band energies, 2 runs (12 atoms, 3×3×3 k-mesh): 21 s (bands at 39 k-points) and 23 s (bands at 76 k-points) on 16 vCPUs (Intel Xeon).", "r²SCAN+rVV10 single point with band energies, 2 runs (12 atoms, 3×3×3 k-mesh): 21 s (bands at 17 k-points) and 22 s (bands at 9 k-points) on 4 vCPUs (AMD EPYC).", "r²SCAN+rVV10+SOC single point with band energies, 2 runs (12 atoms, 3×3×3 k-mesh): 44 s (bands at 10 k-points) and 12 min (with a search for the band edges) on 16 vCPUs (AMD EPYC).", "Together these used 4.0 vCPU-hours."]}}